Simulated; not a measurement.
{"formula": "Ca3W2Si3O12", "space_group": "Ia-3d", "property": "Bader charges", "method": {"name": "r²SCAN+U (U = 3 eV on W), with Bader's analysis of the density", "program": "our DFT code", "known_error": "In our tests on over 100 crystals, our DFT code's and VASP's mean charges of an element differed by 0.01 e in the median, and by about 0.3 e at most, in perchlorates, where our DFT code's match a calculation with all the electrons."}, "notes": ["A Bader charge is not an oxidation state: in a salt it's usually smaller, and in an alloy it also counts how the atoms share the space.", "Our own script averages the atoms' charges, and gives any maximum of the density on a bond between two like atoms of a non-metal or metalloid to those atoms.", "The values leave out spin–orbit coupling.", "The remaining notes are on the crystal's structure and ground state.", "The gap in r²SCAN+U may be too narrow, but a U on Mo or W can also open a gap in a crystal that is really a metal.", "The magnetic orders were compared without spin–orbit coupling, which is strong on W, and can change which is lowest.", "r²SCAN+U can choose the wrong magnetic order, or give one to a crystal that really has none."], "caution": "The crystal's structure or ground state is in some doubt; see the notes after the results.", "values": {"mean_charges_e": {"Ca": 1.63, "W": 2.07, "Si": 3.3, "O": -1.58}, "mean_basin_volumes_Å3": {"Ca": 11.4, "W": 13.2, "Si": 2.9, "O": 13.6}}, "structure": {"cell": {"a": 12.303}, "sites": [["Ca", "24c", 0.125, 0, 0.25], ["W", "16a", 0, 0, 0], ["Si", "24d", 0.375, 0, 0.25], ["O", "96h", 0.0412, 0.0517, 0.66]], "relaxed_in": "r²SCAN+U (U = 3 eV on W)", "starting_structure": "a calculated one from the Alexandria database"}, "ground_state": {"method": "r²SCAN+U", "program": "our DFT code", "energy_above_hull_meV_per_atom": 51, "magnetic_order": "antiferromagnetic"}, "notes_on_the_results": {"notes": ["The remaining notes are on the crystal's structure and ground state.", "The lowest calculated mixture of competing phases rests on the fitted energy of W, with which that metal's compounds are usually off by 0.1 eV for each of its atoms, and seldom by over 0.3. Alloys and other metal-rich compounds of W are left out in r²SCAN+U, and one of them might lower the mixture."]}, "run_times": {"this_property": ["Our DFT code, r²SCAN+U single point with Bader charges (80 atoms, 4×4×4 k-mesh, spin-polarised): 2.0 min on 16 vCPUs (Intel Xeon)."]}}